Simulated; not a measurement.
{"formula": "Rb4PuF10", "space_group": "P4/m", "property": "band gap", "method": {"name": "HSE06, without phonons or spin–orbit coupling", "program": "dft", "known_error": "We have no test on such magnets, and in our tests on four magnetic dioxides of actinides HSE06 missed the measured gap by 0.3 eV on average."}, "notes": ["The least direct gap is taken within one spin.", "Spin–orbit coupling, which is left out, splits a partly filled f shell, and may change this gap markedly.", "The remaining notes are on the crystal's structure and ground state.", "A partly filled 5f shell has several states in r²SCAN, and a calculation can end in one that is up to 0.1 eV per atom above the lowest, with another gap and another ranking of the magnetic orders. An order of the 5f electrons can distort a crystal far more here than it really does: in our tests it strained a cubic one by 3.5%.", "r²SCAN puts the filled 5f levels of plutonium too high and the empty ones too low, so the real gap may be much wider than r²SCAN's, as it was by 1.5 to 2 eV in our tests of three dioxides.", "r²SCAN can choose the wrong magnetic order, or give one to a crystal that really has none."], "caution": "Some of these results are doubtful; see the notes after them.", "structure": {"cell": {"a": 9.883, "c": 6.032}, "sites": [["Rb", "4j", 0.1967, 0.4057, 0], ["Rb", "4k", 0.1293, 0.7258, 0.5], ["Pu", "1a", 0, 0, 0], ["Pu", "1d", 0.5, 0.5, 0.5], ["F", "4i", 0, 0.5, 0.3346], ["F", "8l", 0.0638, 0.1698, 0.2055], ["F", "8l", 0.3425, 0.5875, 0.2901]], "relaxed_in": "r²SCAN", "starting_structure": "a calculated one from the Alexandria database"}, "values": {"band_gap_eV": 3.76, "gap_type": "indirect, but nearly direct", "valence_top_at": "Γ", "conduction_bottom_at": "Z", "least_direct_gap_eV": 3.78, "least_direct_gap_at": "Γ", "band_gap_with_spin_orbit_eV": null}, "ground_state": {"method": "r²SCAN", "program": "dft", "energy_above_hull_meV_per_atom": 19, "band_gap_eV": 1.29, "band_gap_with_spin_orbit_eV": 1.13, "magnetic_order": "ferromagnetic", "kind_of_order_is_decided_in_this_method": false}, "notes_on_the_results": {"notes": ["Both edges belong to the majority spin.", "The moments change markedly in HSE06: one on F is 0.48 μB and has turned over, against 0.48 μB in r²SCAN.", "HSE06 with spin–orbit coupling isn't set up here for magnets. The change that the coupling makes in r²SCAN would leave a gap of 3.60 eV, but what it does to this partly filled shell there needn't hold in HSE06.", "The remaining notes are on the crystal's structure and ground state.", "The crystal's relaxation began in space group I4/m with 15 atoms in the primitive cell, and didn't keep that symmetry.", "The ground state's moments on plutonium are the spins alone, without the orbital moments that spin–orbit coupling brings. The real moments on plutonium, and their order, may be quite different, or they may vanish.", "The magnetic order is undecided, since the lowest states are too close to rank with confidence."]}, "run_times": {"this_property": ["HSE06 single point with band energies (30 atoms, 16 k-points, bands at 1 k-point, spin-polarised): 9.1 min on 16 vCPUs (AMD EPYC).", "HSE06 single point with band energies (30 atoms, 16 k-points, bands at 1 k-point, spin-polarised): 3.9 min on 32 vCPUs (AMD EPYC).", "PBEsol+U single point, 2 runs (30 atoms, 8 k-points, spin-polarised): 39 to 41 s each on 4 vCPUs (AMD EPYC).", "PBEsol+U search for the lowest filling of the orbitals (30 atoms, 8 k-points, spin-polarised, light settings): 5.7 min on 4 vCPUs (AMD EPYC).", "Together these used 5.0 vCPU-hours."]}}